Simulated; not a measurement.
{"material": "amorphous SiO₂/largely crystalline HfO₂ with an oxide layer of 75% Pr and 25% Zr", "family": "dipole layers between amorphous silica and largely crystalline hafnia", "design": {"dopant": "Zr", "codopant": "Pr", "share": 75}, "added_cations_1e14_per_cm2": {"Pr": 5.44, "Zr": 1.81}, "method": "Learned potentials made this structure. NEP89 quenched the two films, and PET-MAD relaxed them, and then, with every mass set to 25 u, melted the middle of the stack at 5000 K, held it at 3200 K for 4.5 ps, cooled it to 1400 K in 9 ps and then to 100 K, and relaxed it. r²SCAN in our DFT code at 500 eV (PAW, Γ point, dipole correction) then relaxed it for up to 12 steps, towards 0.12 eV/Å. Atoms tagged 0 stayed where the potentials put them, and those tagged 2 moved as one body. The undoped stacks' and crystalline oxides' values were calculated beforehand in our DFT code, with the same PAW files. A threshold shift is the vacuum step of a blank, which is the same stack with a layer of HfO₂, less this stack's. The learned potential is poor for open 4f shells, so it melted La in place of Pr, and only the DFT relaxation tells the two apart. There Pr is trivalent, with its 4f electrons held in the core, so their levels are left out of the gap.", "check_against_measurements": "This method missed its check: for six elements, differences between mean shifts were 0.32 V off, where 0.25 was allowed and predicting no change gives 0.44. That supports a large change's direction, and not its size. The other quantities are unchecked. No measured shift was compared for Pr. No measured shift was compared for Zr.", "limits": "There is no silicon channel, gate metal or fixed charge, and the layer was put at the interface by hand. The potentials have no explicit long-range electrostatics. PET-MAD's energies favour large dipoles more than r²SCAN's do, so it probably exaggerates differences between layers. The slab's free faces can set its gap. The melt's height is fixed by an assumed volume for each oxide, which the added thickness mostly repeats.", "note": "This is one small glass. Its step scatters from glass to glass by 0.6 to 1.2 V, depending on the layer, so only the mean of many is a prediction. A state's shares are as our DFT code divides it among the atoms, and another division would give other shares.", "caution": "Some of these results are doubtful; see the notes after them.", "zero_of_the_shifts": "The blank only adds HfO₂ to HfO₂, which should shift nothing, yet its vacuum step lies 0.26 ± 0.05 V from that of the stack with no layer, for an unknown cause. So the zero of these shifts is unsure by about that much, and those from the blank were mostly more negative than the measured ones.", "threshold_shift_of_all_cells_V": {"mean": -0.411, "standard_error": 0.062, "cells": 128, "mean_from_the_stack_with_no_layer": -0.146}, "r2SCAN": {"vacuum_step_hafnia_less_silica_eV": -0.475, "slab_gap_eV": 4.059, "highest_filled_state_shares": {"Si": 0.0, "O": 0.95, "Hf": 0.05, "Pr": 0.0, "Zr": 0.0}, "lowest_empty_state_shares": {"Si": 0.04, "O": 0.5, "Hf": 0.07, "Pr": 0.31, "Zr": 0.09}, "threshold_shift_V": -1.546, "largest_force_left_eV_per_angstrom": 0.242, "dopants": {"Pr": {"effective_coordination_number": 5.62, "oxygen_bond_angstrom": 2.427, "share_of_its_oxygens_on_Si": 0.5, "share_of_its_oxygens_on_Hf": 0.46}, "Zr": {"effective_coordination_number": 5.25, "oxygen_bond_angstrom": 2.067, "share_of_its_oxygens_on_Si": 0.27, "share_of_its_oxygens_on_Hf": 0.55}}, "Si_O_Si_bridges": 40, "oxygens_on_one_Si": 17, "O_O_bonds": 0}, "structure_from_the_learned_potentials": {"cell_angstrom": [10.5, 10.5, 30.0], "elements": "Si O Si O Si O Si Si O O O Si O Si O O O Si O O O O Si O Si O O O O Si O O O O O O Si Si Si Si Si O O O O O Si O O O O O O O O O Si O O O Si Si O O O Si O Si O O Si Si O O Hf Hf O O Hf O Hf O O O O Hf Hf O Hf O Hf O O Hf O O O O O Hf O Hf O O O O Hf O O O O Hf O O Hf O O Hf Hf O O Hf O Hf Hf O Hf O O O Hf O O O Hf O O O O O O Hf Hf O O Pr O Pr O O Zr Pr Pr Pr O O Pr O O O O O O O Zr", "tags": "010100001111110111111101100110010010111010000111100000100001010011010010121221122121122112221112211121211111221211112211122212121221221222121222111111111111111111111", "positions_angstrom": [[3.743, 9.258, 7.576], [6.115, 2.74, 11.166], [0.996, 9.025, 6.734], [4.846, 0.553, 10.653], [5.669, 6.847, 7.742], [3.729, 0.395, 7.789], [1.188, 6.043, 6.415], [9.689, 3.949, 6.183], [6.497, 8.27, 13.408], [4.043, 6.97, 12.674], [7.746, 5.934, 13.569], [8.726, 1.35, 9.633], [1.676, 7.721, 10.804], [0.82, 4.745, 11.71], [6.398, 7.084, 9.167], [6.857, 4.615, 17.724], [3.828, 10.376, 16.136], [6.788, 3.891, 19.237], [0.332, 4.598, 10.182], [8.632, 0.378, 10.886], [3.461, 3.434, 13.71], [8.043, 3.509, 12.642], [3.985, 4.706, 6.536], [5.688, 0.472, 13.737], [2.704, 2.706, 12.52], [5.349, 4.508, 5.61], [6.988, 3.467, 7.444], [8.663, 2.908, 10.174], [0.333, 10.108, 15.864], [10.188, 5.199, 8.849], [9.614, 4.097, 7.81], [0.581, 10.061, 13.201], [8.946, 6.193, 9.133], [3.477, 3.138, 6.774], [2.179, 5.565, 11.87], [4.702, 2.614, 8.856], [7.523, 3.532, 11.099], [7.851, 7.488, 13.009], [4.768, 2.117, 10.401], [4.295, 1.884, 7.472], [8.836, 4.693, 13.458], [2.595, 9.152, 6.426], [4.532, 5.652, 7.786], [8.241, 4.316, 5.478], [0.747, 9.041, 8.345], [3.541, 2.903, 11.139], [2.469, 7.243, 12.233], [7.839, 7.474, 11.326], [9.097, 8.282, 13.578], [8.18, 1.117, 6.44], [0.695, 7.567, 6.067], [9.844, 1.242, 8.449], [0.072, 10.287, 6.246], [0.232, 5.026, 5.597], [1.631, 10.252, 10.611], [2.716, 5.594, 6.011], [6.854, 4.629, 6.292], [5.634, 1.477, 6.659], [7.288, 1.22, 8.85], [9.391, 4.065, 14.807], [9.772, 1.103, 6.798], [1.879, 10.23, 12.239], [5.046, 8.304, 7.239], [3.22, 8.6, 8.969], [7.132, 5.058, 10.708], [7.628, 6.469, 10.048], [6.85, 6.189, 6.802], [1.767, 8.896, 9.676], [0.929, 5.877, 8.026], [10.278, 2.436, 5.999], [5.546, 8.18, 18.571], [7.044, 1.832, 7.354], [1.71, 9.715, 18.765], [3.026, 3.055, 22.509], [5.21, 4.32, 16.639], [1.777, 6.547, 24.096], [5.88, 4.802, 24.52], [9.421, 9.645, 18.674], [3.107, 9.848, 20.33], [0.63, 4.798, 24.522], [1.778, 3.05, 24.096], [3.154, 1.575, 18.438], [8.275, 3.049, 22.51], [4.61, 9.597, 18.81], [10.288, 3.492, 18.092], [9.689, 8.298, 22.992], [7.027, 3.05, 24.096], [5.031, 2.363, 16.61], [3.519, 2.982, 20.217], [0.633, 8.298, 24.516], [4.44, 8.302, 22.991], [5.554, 10.051, 22.706], [3.934, 4.868, 20.819], [2.757, 6.403, 17.006], [2.466, 1.142, 12.816], [0.632, 1.3, 24.519], [8.274, 6.553, 22.509], [9.624, 1.225, 20.807], [4.304, 5.905, 15.666], [5.266, 1.0, 18.179], [3.073, 4.803, 24.468], [8.117, 6.557, 20.404], [0.303, 6.546, 22.706], [3.492, 4.424, 17.865], [5.44, 2.937, 19.237], [9.359, 6.729, 18.834], [8.358, 10.219, 20.304], [6.77, 7.985, 19.687], [0.305, 3.05, 22.705], [3.024, 10.049, 22.508], [6.23, 8.225, 17.108], [9.69, 4.798, 22.993], [2.23, 8.162, 16.162], [6.763, 5.118, 20.266], [1.754, 3.318, 17.637], [9.389, 8.327, 20.874], [8.324, 1.303, 24.467], [1.776, 10.048, 24.093], [2.085, 10.497, 16.921], [4.039, 1.147, 20.872], [6.534, 0.436, 16.724], [9.69, 1.3, 22.992], [5.882, 1.3, 24.521], [7.026, 6.551, 24.095], [9.928, 3.148, 20.071], [3.074, 8.3, 24.466], [3.118, 6.683, 20.354], [3.074, 1.302, 24.461], [1.72, 6.652, 18.828], [8.321, 4.801, 24.464], [4.44, 4.801, 22.992], [9.568, 4.919, 20.873], [8.325, 8.3, 24.468], [8.274, 10.052, 22.51], [0.302, 8.179, 19.32], [5.553, 3.05, 22.707], [3.024, 6.55, 22.509], [5.882, 8.303, 24.518], [1.717, 8.268, 20.778], [0.301, 10.049, 22.706], [8.346, 1.079, 14.974], [4.442, 1.3, 22.99], [7.028, 10.05, 24.097], [5.553, 6.552, 22.704], [6.828, 0.452, 19.424], [8.279, 9.424, 16.625], [6.174, 3.802, 14.899], [4.45, 8.798, 14.612], [1.342, 5.057, 16.553], [9.727, 7.49, 16.074], [6.41, 1.672, 15.099], [6.598, 10.167, 11.729], [10.438, 1.608, 14.445], [9.402, 5.342, 16.864], [4.329, 7.019, 18.589], [1.594, 3.222, 19.792], [4.966, 5.017, 13.232], [1.51, 7.258, 13.566], [10.015, 5.297, 12.517], [2.967, 9.086, 12.604], [1.481, 1.884, 16.292], [4.242, 8.274, 20.902], [1.145, 3.249, 12.336], [8.084, 2.988, 19.371], [0.363, 8.39, 14.65]]}, "structure_after_r2SCAN": {"cell_angstrom": [10.5, 10.5, 30.0], "elements": "Si O Si O Si O Si Si O O O Si O Si O O O Si O O O O Si O Si O O O O Si O O O O O O Si Si Si Si Si O O O O O Si O O O O O O O O O Si O O O Si Si O O O Si O Si O O Si Si O O Hf Hf O O Hf O Hf O O O O Hf Hf O Hf O Hf O O Hf O O O O O Hf O Hf O O O O Hf O O O O Hf O O Hf O O Hf Hf O O Hf O Hf Hf O Hf O O O Hf O O O Hf O O O O O O Hf Hf O O Pr O Pr O O Zr Pr Pr Pr O O Pr O O O O O O O Zr", "tags": "010100001111110111111101100110010010111010000111100000100001010011010010121221122121122112221112211121211111221211112211122212121221221222121222111111111111111111111", "positions_angstrom": [[3.743, 9.258, 7.576], [5.938, 2.897, 11.133], [0.996, 9.025, 6.734], [5.068, 0.482, 10.598], [5.669, 6.847, 7.742], [3.729, 0.395, 7.789], [1.188, 6.043, 6.415], [9.689, 3.949, 6.183], [6.374, 8.206, 13.277], [3.853, 7.043, 12.504], [7.725, 5.853, 13.538], [8.72, 1.456, 9.609], [1.559, 7.631, 10.687], [0.764, 4.641, 11.654], [6.398, 7.084, 9.167], [6.482, 4.662, 17.204], [3.656, 10.505, 15.92], [6.368, 3.896, 18.702], [0.356, 4.51, 10.111], [8.731, 0.636, 10.954], [3.277, 3.305, 13.628], [7.998, 3.402, 12.457], [3.985, 4.706, 6.536], [5.201, 0.399, 13.509], [2.529, 2.507, 12.496], [5.349, 4.508, 5.61], [6.988, 3.467, 7.444], [8.521, 3.056, 9.977], [0.084, 10.274, 15.441], [10.188, 5.199, 8.849], [9.614, 4.097, 7.81], [0.135, 9.908, 12.82], [8.946, 6.193, 9.133], [3.477, 3.138, 6.774], [2.153, 5.434, 11.806], [4.702, 2.614, 8.856], [7.395, 3.579, 10.969], [7.747, 7.414, 13.008], [4.744, 2.008, 10.378], [4.295, 1.884, 7.472], [8.738, 4.576, 13.292], [2.595, 9.152, 6.426], [4.532, 5.652, 7.786], [8.241, 4.316, 5.478], [0.747, 9.041, 8.345], [3.398, 2.606, 11.116], [2.251, 7.203, 12.168], [7.936, 7.482, 11.341], [8.829, 8.205, 13.878], [8.18, 1.117, 6.44], [0.695, 7.567, 6.067], [9.844, 1.242, 8.449], [0.072, 10.287, 6.246], [0.232, 5.026, 5.597], [1.626, 10.216, 10.526], [2.716, 5.594, 6.011], [6.854, 4.629, 6.292], [5.634, 1.477, 6.659], [7.288, 1.22, 8.85], [9.214, 3.838, 14.605], [9.772, 1.103, 6.798], [1.572, 10.131, 12.146], [5.046, 8.304, 7.239], [3.22, 8.6, 8.969], [7.044, 5.143, 10.722], [7.638, 6.507, 10.049], [6.85, 6.189, 6.802], [1.752, 8.847, 9.634], [0.929, 5.877, 8.026], [10.278, 2.436, 5.999], [5.1, 8.232, 18.032], [7.044, 1.832, 7.354], [1.271, 9.827, 18.181], [2.544, 3.057, 21.934], [4.856, 4.338, 16.114], [1.295, 6.548, 23.52], [5.398, 4.803, 23.944], [8.917, 9.693, 18.064], [2.617, 9.827, 19.781], [0.148, 4.799, 23.947], [1.296, 3.051, 23.52], [2.714, 1.691, 17.85], [7.793, 3.05, 21.935], [4.177, 9.614, 18.328], [9.832, 3.66, 17.562], [9.207, 8.299, 22.416], [6.545, 3.051, 23.521], [4.69, 2.389, 16.087], [3.06, 2.995, 19.654], [0.151, 8.299, 23.941], [3.958, 8.303, 22.416], [5.072, 10.052, 22.131], [3.474, 4.876, 20.25], [2.43, 6.4, 16.486], [2.106, 0.999, 12.864], [0.15, 1.301, 23.943], [7.792, 6.554, 21.934], [9.19, 1.234, 20.24], [4.017, 5.947, 15.161], [4.905, 0.993, 17.641], [2.591, 4.804, 23.893], [7.633, 6.572, 19.867], [-0.179, 6.547, 22.131], [3.089, 4.47, 17.271], [5.005, 2.962, 18.672], [8.863, 6.662, 18.329], [7.925, 10.228, 19.752], [6.313, 7.984, 19.111], [-0.177, 3.051, 22.13], [2.542, 10.05, 21.933], [5.78, 8.376, 16.541], [9.208, 4.799, 22.417], [2.137, 8.232, 15.647], [6.309, 5.103, 19.751], [1.285, 3.471, 17.067], [8.932, 8.34, 20.261], [7.842, 1.304, 23.892], [1.294, 10.049, 23.518], [1.845, 10.809, 16.512], [3.539, 1.152, 20.287], [6.461, 0.692, 16.343], [9.208, 1.302, 22.417], [5.4, 1.301, 23.946], [6.544, 6.552, 23.519], [9.488, 3.172, 19.526], [2.592, 8.301, 23.891], [2.646, 6.684, 19.787], [2.592, 1.303, 23.886], [1.314, 6.597, 18.23], [7.839, 4.802, 23.889], [3.958, 4.802, 22.417], [9.106, 4.918, 20.323], [7.843, 8.302, 23.893], [7.792, 10.053, 21.935], [-0.188, 8.178, 18.551], [5.072, 3.052, 22.132], [2.543, 6.552, 21.934], [5.401, 8.304, 23.943], [1.236, 8.256, 20.088], [-0.181, 10.05, 22.131], [7.855, 0.77, 14.068], [3.96, 1.301, 22.415], [6.546, 10.052, 23.522], [5.071, 6.553, 22.129], [6.334, 0.455, 19.0], [7.954, 9.46, 15.981], [5.903, 3.843, 14.404], [4.287, 8.762, 14.435], [0.931, 5.17, 15.957], [9.924, 7.737, 16.24], [6.042, 1.732, 14.655], [6.783, 10.239, 11.941], [10.055, 1.543, 13.915], [9.063, 5.461, 16.394], [3.923, 7.045, 18.018], [1.137, 3.254, 19.221], [4.577, 4.941, 12.765], [1.108, 7.055, 13.329], [9.92, 5.197, 12.376], [2.539, 8.972, 12.69], [1.104, 2.075, 15.709], [3.764, 8.259, 20.346], [1.002, 3.121, 12.234], [7.651, 2.972, 18.819], [0.341, 8.431, 14.521]]}, "notes_on_the_results": {"known_limit": "Where our DFT code holds a lanthanide's 4f shell in the core, it uses pslibrary's PAW files with an added f projector. That projector was set by agreement with VASP, so a repeat in VASP isn't wholly independent. "}, "run_times": ["melt and quench of 2 cells with the learned potential PET-MAD, 64 runs (165 atoms): 2,134 to 5,197 s each on 4 vCPUs (AMD EPYC, Intel Xeon).", "r²SCAN relaxation in our DFT code, 128 runs (165 atoms): 143 to 984 s each on 16 vCPUs (AMD EPYC, Intel Xeon).", "HSE06 single point in our DFT code, 4 runs (165 atoms): 661 to 1,002 s each on 16 vCPUs (AMD EPYC, Intel Xeon)."]}